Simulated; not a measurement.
{"formula": "Mn3FeN", "space_group": "Pm-3m", "property": "Bader charges", "method": {"name": "r²SCAN, with Bader's analysis of the density", "program": "our DFT code", "known_error": "In our tests on over 100 crystals, our DFT code's and VASP's mean charges of an element differed by 0.01 e in the median, and by about 0.3 e at most, in perchlorates, where our DFT code's match a calculation with all the electrons."}, "notes": ["A Bader charge is not an oxidation state: in a salt it's usually smaller, and in an alloy it also counts how the atoms share the space.", "Our own script averages the atoms' charges, and gives any maximum of the density on a bond between two like atoms of a non-metal or metalloid to those atoms.", "Electrons between the atoms, as in an electride, count as an atom's unless the density has a maximum there.", "The remaining notes are on the crystal's structure and ground state.", "A non-collinear magnetic order, of which none was calculated, may be lower.", "r²SCAN can give a metal moments that are too large, or that the real one lacks, and can choose the wrong order.", "r²SCAN's large moments on Mn made several metals' volumes over 5% too large in our tests.", "r²SCAN puts the magnetic metals Cr, Fe and Co too low in energy beside many of their compounds, so this crystal's energy above the hull may be too high."], "caution": "The crystal's structure or ground state is in some doubt; see the notes after the results.", "values": {"mean_charges_e": {"Mn": 0.63, "Fe": -0.24, "N": -1.64}, "mean_basin_volumes_Å3": {"Mn": 11.7, "Fe": 15.5, "N": 9.2}}, "structure": {"cell": {"a": 3.914}, "sites": [["Mn", "3c", 0, 0.5, 0.5], ["Fe", "1a", 0, 0, 0], ["N", "1b", 0.5, 0.5, 0.5]], "relaxed_in": "r²SCAN", "starting_structure": "a calculated one from the Alexandria database"}, "ground_state": {"method": "r²SCAN", "program": "our DFT code", "energy_above_hull_meV_per_atom": 50, "magnetic_order": "antiferromagnetic"}, "notes_on_the_results": {"notes": ["The remaining notes are on the crystal's structure and ground state.", "In its magnetic order, a distortion strains the crystal by up to 0.7% and shifts atoms by up to 0.03 Å, which is averaged out in the structure that is given."]}, "run_times": {"this_property": ["Our DFT code, r²SCAN single point with Bader charges (10 atoms, 810 k-points, spin-polarised): 43 s on 16 vCPUs (Intel Xeon)."]}}